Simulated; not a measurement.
{"formula": "Dy4Si3S12", "space_group": "P2_1/c", "property": "Bader charges", "method": {"name": "r²SCAN, with Bader's analysis of the density", "program": "our DFT code", "known_error": "In our tests on ten compounds of lanthanides with 4f in the core, our DFT code's charge on the lanthanide was 0.03 to 0.08 e higher than VASP's, and no other element's differed by more."}, "notes": ["Sites are numbered by element in the order of the structure's list, and are given only where an element's atoms differ by 0.05 e or more.", "A Bader charge is not an oxidation state: in a salt it's usually smaller, and in an alloy it also counts how the atoms share the space.", "Our own script averages the atoms' charges, and gives any maximum of the density on a bond between two like atoms of a non-metal or metalloid to those atoms.", "The remaining notes are on the crystal's structure and ground state.", "Dy is calculated as trivalent, with its 4f electrons held in the core, so their moment and levels are left out. Its PAW file is pslibrary's, regenerated with an added f projector that was set by agreement with VASP.", "The gap in r²SCAN is usually too narrow, but the 4f levels that are left out, above all Pr's and Tb's, can really lie inside a wide gap, and make the real one narrower still."], "caution": "The crystal's structure or ground state is in some doubt; see the notes after the results.", "values": {"mean_charges_e": {"Dy": 2.0, "Si": 2.73, "S": -1.35}, "charges_of_unlike_sites_e": {"S1": -1.37, "S2": -1.36, "S3": -1.33, "S4": -1.34, "S5": -1.31, "S6": -1.35, "S7": -1.36, "S8": -1.38, "S9": -1.36, "S10": -1.36, "S11": -1.33, "S12": -1.33}, "mean_basin_volumes_Å3": {"Dy": 16.1, "Si": 5.3, "S": 29.5}}, "structure": {"cell": {"a": 9.871, "b": 11.021, "c": 17.142, "beta": 110.85}, "sites": [["Dy", "4e", 0.0163, 0.0175, 0.1254], ["Dy", "4e", 0.1047, 0.6255, 0.1335], ["Dy", "4e", 0.3153, 0.6504, 0.9411], ["Dy", "4e", 0.4701, 0.2372, 0.2898], ["Si", "4e", 0.0252, 0.2155, 0.7331], ["Si", "4e", 0.2576, 0.6192, 0.56], ["Si", "4e", 0.3988, 0.0514, 0.6183], ["S", "4e", 0.0657, 0.543, 0.8138], ["S", "4e", 0.097, 0.742, 0.4869], ["S", "4e", 0.106, 0.2117, 0.8641], ["S", "4e", 0.1575, 0.6644, 0.3136], ["S", "4e", 0.1832, 0.0557, 0.0265], ["S", "4e", 0.1887, 0.22, 0.1918], ["S", "4e", 0.1919, 0.0242, 0.5256], ["S", "4e", 0.2647, 0.6526, 0.684], ["S", "4e", 0.3816, 0.5241, 0.2293], ["S", "4e", 0.4463, 0.064, 0.4064], ["S", "4e", 0.4592, 0.6572, 0.553], ["S", "4e", 0.4789, 0.2282, 0.6279]], "relaxed_in": "r²SCAN", "starting_structure": "a measured one from the Crystallography Open Database"}, "ground_state": {"method": "r²SCAN", "program": "our DFT code", "energy_above_hull_meV_per_atom": 0, "magnetic_order_without_4f_moments": "none"}, "notes_on_the_results": {"notes": ["The remaining notes are on the crystal's structure and ground state.", "Learned potentials relaxed some other structures of this formula and put them higher, and DFT didn't calculate them, so one may still be lower."]}, "run_times": {"this_property": ["Our DFT code, r²SCAN single point with Bader charges (76 atoms, 24 k-points): 2.1 min on 16 vCPUs (Intel Xeon)."]}}